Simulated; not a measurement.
{"formula": "NaSbS2", "space_group": "C2/c", "property": "point defect", "of": {"defect": "Te on Sb's site"}, "method": {"name": "HSE06 supercell at one k-point, with the atoms held where r²SCAN left them after a search in PBEsol, and corrected for its size", "program": "VASP 6.6.1, with our DFT code for the band gap and the permittivities, and pydefect 0.10.1 for the correction", "known_error": "Twenty donors' levels were 0.13 eV from measured ones on average, but the eight deeper than 0.1 eV were 0.3 off and the worst 1.2."}, "notes": ["Charges from +1 to −1 were calculated, in a supercell of 48 atoms whose images lie 10.8 Å apart. There, at one mean-value k-point, away from Γ, VASP relaxed eleven defect structures with PBEsol, and then, with r²SCAN, the best at each charge that the defect held. A relaxation stops, often at its first step in the second functional, once it is predicted to gain under 4 meV more in the first or 8 meV in the second, and that gain is counted. One that runs out of steps may have up to 50 meV left. The size correction (after Kumagai and Oba) uses a static permittivity of 9 to 54 by axis.", "Only the nearest neighbours are listed, so longer bonds may be left out.", "The remaining notes are on the crystal's structure and ground state.", "The gap in r²SCAN is typically 20 to 30% too narrow, by our tests."], "values": {"host_band_gap_eV": 1.57, "stable_charges": [1, -1], "transition_levels": [{"charges": "+1/-1", "above_valence_band_eV": 0.63, "below_conduction_band_eV": 0.95}]}, "structure": {"cell": {"a": 8.285, "b": 8.328, "c": 6.863, "beta": 124.58}, "sites": [["Na", "4e", 0, 0.1343, 0.25], ["Sb", "4e", 0, 0.6015, 0.25], ["S", "8f", 0.2213, 0.4114, 0.2407]], "relaxed_in": "r²SCAN", "starting_structure": "a measured one from the Crystallography Open Database"}, "ground_state": {"method": "r²SCAN", "program": "our DFT code", "energy_above_hull_meV_per_atom": 0, "magnetic_order": "none"}, "notes_on_the_results": {"notes": ["VASP then ran HSE06 on three of the defect's structures and on the perfect cell, with the atoms held. Those are the states that were stable in r²SCAN or might become so, and the hybrid hasn't tested any other charge. The valence-band top is the perfect cell's highest level, moved by r²SCAN's step from its k-point to the true top, and the gap of 1.6 eV is HSE06's by our DFT code. These values leave out spin–orbit coupling, which narrows the ground state's gap by 0.05 eV.", "As the Fermi level rises through the gap, the defect's charge goes from +1 to −1. (+1/−1) lies 0.63 eV above the valence-band top and 0.95 eV below the conduction-band bottom. It takes more than one electron at once (negative U), and there the charge 0 lies 0.31 eV higher.", "Counting from the valence-band top, the study from r²SCAN's energies, in the same gap, has (+1/−1) at 0.56 eV.", "At a charge of +1, it has 4 S at 2.37 to 2.72 Å, where Sb had 4 S at 2.45 to 2.78 Å. At a charge of −1, it has 2 S at 2.41 to 2.48 Å, where Sb had 4 S at 2.45 to 2.78 Å (of which 2 S are now 3.01 to 3.20 Å away), and lies 0.3 Å off the site.", "The remaining notes are on the crystal's structure and ground state.", "The crystal's relaxation began in space group P-1 with 8 atoms in the primitive cell, and ended within 0.03 Å of the higher symmetry of space group C2/c."]}, "run_times": {"this_property": ["Our DFT code, r²SCAN single point, 2 runs (8 atoms): 5 s (4×4×4 k-mesh) and 21 s (240 k-points) on 4 vCPUs (Intel Xeon 6975P-C).", "Our DFT code, r²SCAN single point with band energies, 2 runs (8 atoms): 7 s (100 k-points, bands at 4 k-points) and 15 s (4×4×4 k-mesh, bands at 198 k-points) on 4 vCPUs (Intel Xeon 6975P-C).", "Our DFT code, HSE06 single point with band energies (8 atoms, 100 k-points, bands at 2 k-points): 1.7 min on 16 vCPUs (AMD EPYC).", "Our DFT code, r²SCAN DFPT Γ-point phonons, permittivity and Born charges with their ground state (8 atoms, 150 k-points, 448-point k-mesh for the density and further k-points of its own for the field's response): 2.0 min on 16 vCPUs (AMD EPYC).", "pydefect, finite-size charge corrections, 13 runs: 2 to 3 s each on 4 vCPUs (AMD EPYC), summing to 36 s.", "Its runs, timed or not, include those on the perfect crystal, and the semilocal search for the defect's structures."]}}